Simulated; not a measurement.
{"formula": "NbP", "space_group": "P-6m2", "property": "relaxed structure and formation energy", "method": {"name": "r²SCAN", "program": "dft", "known_error": "On compounds other than oxides and halides in our tests, it missed measured formation enthalpies by 0.06 eV per atom and volumes by 1.6% on average. Its competing phases and elements may have used one too. Put on one zero, their energies agreed within 0.13 meV per atom in nine of ten, but about one magnetic run in fifty ended in another state."}, "notes": ["A learned potential took the relaxation's first steps, and DFT finished it. No distortion of lower symmetry was looked for, except any that an order of spins or orbitals brings, so the crystal may be unstable against one.", "The hull is built from a list of measured and predicted phases of these elements, in the same method. Most of those were relaxed by a learned potential and then loosely by DFT, which in a few left the potential's cell as it was.", "In our tests the cohesive energies of 22 transition metals missed by 0.4 eV per atom on average, and a compound carries its elements' errors in proportion.", "The states at the Fermi level are averaged over about 0.1 eV.", "The formation energy is relative to bcc Nb and black P (measured enthalpies usually start from red P or else from white P, which lies higher)."], "values": {"formation_energy_eV_per_atom": -1.096, "energy_above_hull_meV_per_atom": 11, "cohesive_energy_eV_per_atom": 6.01, "band_gap_eV": 0.0, "states_at_fermi_level_per_eV_per_atom": 0.19, "unenhanced_sommerfeld_coefficient_mJ_per_K2_per_mol_of_atoms": 0.45, "density_g_per_cm3": 6.42, "volume_Å3_per_atom": 16.02, "magnetic_order": "none", "dimensions_of_bonding": 3, "is_polar": false, "nearest_neighbours_Å": {"Nb–P": 2.54}, "neighbours": {"Nb": "6 P at 2.54 Å and 8 Nb at 3.33 Å [NbP₆ trigonal prism]", "P": "6 Nb at 2.54 Å"}, "lowest_mixture_of_other_formulas": [{"formula": "Nb4P3", "space_group": "Cmcm", "share_of_atoms": 0.7, "formation_energy_eV_per_atom": -1.015, "structure_is_by_analogy": true}, {"formula": "NbP2", "space_group": "C2/m", "share_of_atoms": 0.3, "formation_energy_eV_per_atom": -0.771, "structure_is_from": "the Materials Project"}], "energy_above_that_mixture_meV_per_atom": -155}, "measured": ["Measured on NbP (I41md): Sommerfeld coefficient 0.075 mJ/(K² mol of atoms) (below 10 K, from the heat capacity, on a single crystal).", "Measured on NbP (non-centrosymmetric tetragonal, I41md): band gap 0 eV (metallic, no gap).", "Measured on NbP (I41md): band gap 0 eV (a metal, no gap).", "Measured on NbP (tetragonal, I41md): density 6.5 g/cm³ (298 K).", "Measured on NbP (β-NbP): density 6.48 g/cm³.", "Measured on NbP (β, I41md): density 6.54 g/cm³ (X-ray)."], "structure": {"cell": {"a": 3.334, "c": 3.327}, "sites": [["Nb", "1a", 0, 0, 0], ["P", "1d", "1/3", "2/3", 0.5]], "relaxed_in": "r²SCAN", "before_relaxation": {"source": "a calculated one from the Open Quantum Materials Database", "space_group": "P-6m2", "cell": {"a": 3.329, "c": 3.348}, "sites": [["Nb", "1a", 0, 0, 0], ["P", "1d", "1/3", "2/3", 0.5]]}}, "notes_on_the_results": {"notes": ["Through its 6 P, Nb shares faces with 2 Nb, edges with 6 Nb, and corners with 12 Nb (Nb–P–Nb 136°).", "The crystal lies 11 meV per atom above another structure of this formula, one from the Materials Project in space group I4_1md. That structure has a formation energy of −1.107 eV per atom and 16.0 Å³ per atom, and is listed with 4 atoms in its primitive cell. On its own mesh of k-points, that structure's gap is zero in r²SCAN. The Materials Project or the COD lists a sample in that space group.", "The relaxed crystal is itself among the listed phases, one built by analogy with a form of TaP.", "No lower state came from starting with parallel spins.", "Its electrons could fill whole bands, but these overlap the next by at least 0.75 eV."]}, "run_times": {"relaxation_and_ground_state": ["The learned potential PET-MAD, first guess at the structure, which DFT may not use (2 atoms): 17 s on 4 vCPUs (AMD EPYC).", "r²SCAN single point, 4 runs (2 atoms): from 5 s (7×7×7 k-mesh, spin-polarised) to 7 s (13×13×13 k-mesh, spin-polarised, light settings) on 4 vCPUs (AMD EPYC), summing to 22 s.", "r²SCAN relaxation, 2 runs (2 atoms): 10 s (15×15×15 k-mesh, 5 steps) and 14 s (20×20×20 k-mesh, 3 steps) on 4 vCPUs (AMD EPYC).", "r²SCAN single point with band energies, 4 runs (2 atoms, 12×12×12 k-mesh): from 4 s (bands at 12 k-points) to 9 s (bands at 1,472 k-points) on 4 vCPUs (AMD EPYC), summing to 24 s.", "Together these used 5.8 vCPU-minutes."]}}